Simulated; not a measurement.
{"series": "added N (3/2 for each (1×1) cell), on bare B2 (110) faces of the class: metal", "what_changes": "the material, and with it the slab's cell and thickness", "about": "These values are gathered from the members' own records, and the series may have further members that aren't given here. A pair of members is compared in the methods that have both. The methods disagree on it if two put it in opposite orders, each by more than any stated margin, and it's otherwise too close to tell if one is within that margin. Signs are counted likewise. A percentage is null where the mean size is within the margin. Agreement between methods doesn't show that they're right.", "quantities": [{"quantity": "the mean energy of 1/2 N₂(g) → N(surface), in eV", "methods_and_checks": ["r²SCAN+rVV10, on the lowest structures that a search on learned potentials and DFT's relaxations found. A mean or a change counts from the starting surface. RPBE and rev-vdW-DF2 are single points on the r²SCAN+rVV10 structures and lattice, and of those only rev-vdW-DF2 has dispersion. The cell keeps the untreated lattice, so a modified layer can be strained. Energies have no zero-point, thermal or spin–orbit terms, and none is a barrier. Against measurements, r²SCAN+rVV10 overbound atoms on metals by a mean 12% of their bonds (28% for halogens), where RPBE erred by 5%, and its shifts of levels were off by 38%. Both missed our marks."], "members": [{"member": "bare NiAl(110), at 13.0 per nm²", "note": "Back bonds broken in the cell: 61. Added atoms that lie beneath a neighbour: 3. Atoms other than H, N, O, S and halogens that lie over 1.2 Å from the starting places that they best match: 10 Al (up to 4.0 Å; 5 lifted by over 1.5 Å, and at most 3.7) and 7 Ni (up to 2.6 Å). With so many moved, another matching of the atoms could give far fewer broken and new bonds. New bonds among the surface's own atoms: 26 Ni–Ni and 7 Al–Ni. Its own record lists a doubt.", "r²SCAN+rVV10": -0.8, "RPBE": -0.21, "rev-vdW-DF2": -0.73}, {"member": "bare RuAl(110), at 12.0 per nm²", "note": "Back bonds broken in the cell: 34. Added atoms that lie beneath a neighbour: 4. Atoms other than H, N, O, S and halogens that lie over 1.2 Å from the starting places that they best match: 6 Al (up to 3.2 Å; 2 lifted by over 1.5 Å, and at most 1.7) and 4 Ru (up to 2.6 Å). With so many moved, another matching of the atoms could give far fewer broken and new bonds. New bonds among the surface's own atoms: 14 Ru–Ru and 2 Al–Al. Its own record lists a doubt.", "r²SCAN+rVV10": -0.58, "RPBE": 0.08, "rev-vdW-DF2": -0.49}], "agreement": {"margin": 0.03, "all methods": {"on_each_member's_sign": {"agree": 1, "disagree": 1}, "on_each_pair's_order": {"agree": 1, "disagree": 0}}, "RPBE against r²SCAN+rVV10": {"on_each_member's_sign": {"agree": 1, "disagree": 1}, "on_each_pair's_order": {"agree": 1, "disagree": 0}, "mean_difference": 0.625, "mean_absolute_difference_as_percent_of_the_mean_size": 90.6, "mean_absolute_difference_in_changes_between_members_as_percent_of_their_mean_size": 31.8}, "rev-vdW-DF2 against r²SCAN+rVV10": {"on_each_member's_sign": {"agree": 2, "disagree": 0}, "on_each_pair's_order": {"agree": 1, "disagree": 0}, "mean_difference": 0.08, "mean_absolute_difference_as_percent_of_the_mean_size": 11.6, "mean_absolute_difference_in_changes_between_members_as_percent_of_their_mean_size": 9.1}}}, {"quantity": "the change of the work function, in eV", "methods_and_checks": ["r²SCAN+rVV10, on the lowest structures that a search on learned potentials and DFT's relaxations found. A mean or a change counts from the starting surface. RPBE and rev-vdW-DF2 are single points on the r²SCAN+rVV10 structures and lattice, and of those only rev-vdW-DF2 has dispersion. The cell keeps the untreated lattice, so a modified layer can be strained. Energies have no zero-point, thermal or spin–orbit terms, and none is a barrier. Against measurements, r²SCAN+rVV10 overbound atoms on metals by a mean 12% of their bonds (28% for halogens), where RPBE erred by 5%, and its shifts of levels were off by 38%. Both missed our marks. A rebuilt layer's shift of levels depends on the structure that its search ended in, which all the methods share. In 76 such layers a second search moved it by a mean 22% (0.24 eV) in r²SCAN+rVV10, and by up to 2 eV, with a change of sign. It moved 78 plain overlayers' shifts by a mean 4%, and seven of those by 0.05 to 0.5 eV."], "members": [{"member": "bare NiAl(110), at 13.0 per nm²", "note": "Its own record lists a doubt.", "r²SCAN+rVV10": -0.97, "RPBE": -0.93, "rev-vdW-DF2": -0.81}, {"member": "bare RuAl(110), at 12.0 per nm²", "note": "Its own record lists a doubt.", "r²SCAN+rVV10": -0.03, "RPBE": -0.04, "rev-vdW-DF2": 0.0}], "agreement": {"margin": 0.03, "all methods": {"on_each_member's_sign": {"agree": 1, "disagree": 0, "too_close_to_tell": 1}, "on_each_pair's_order": {"agree": 1, "disagree": 0}}, "RPBE against r²SCAN+rVV10": {"on_each_member's_sign": {"agree": 1, "disagree": 0, "too_close_to_tell": 1}, "on_each_pair's_order": {"agree": 1, "disagree": 0}, "mean_difference": 0.015, "mean_absolute_difference_as_percent_of_the_mean_size": 5.0, "mean_absolute_difference_in_changes_between_members_as_percent_of_their_mean_size": 5.3}, "rev-vdW-DF2 against r²SCAN+rVV10": {"on_each_member's_sign": {"agree": 1, "disagree": 0, "too_close_to_tell": 1}, "on_each_pair's_order": {"agree": 1, "disagree": 0}, "mean_difference": 0.095, "mean_absolute_difference_as_percent_of_the_mean_size": 19.0, "mean_absolute_difference_in_changes_between_members_as_percent_of_their_mean_size": 13.8}}}]}